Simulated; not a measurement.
{"series": "The Ni–Sn system: Hall coefficients", "what_changes": "the structure, and the share of Sn where the formulas differ", "about": "These values are gathered from the members' own records, and the series may have further members that aren't given here. A pair of members is compared in the methods that have both. The methods disagree on it if two put it in opposite orders, each by more than any stated margin, and it's otherwise too close to tell if one is within that margin. Signs are counted likewise. A percentage is null where the mean size is within the margin. Agreement between methods doesn't show that they're right.", "quantities": [{"quantity": "the mean weak-field Hall coefficient at 295 K, for equal mean free paths, in 1e-10 m³/C", "methods_and_checks": ["Plane-wave PAW DFT, on perfect crystals at zero pressure, some of which may really be disordered, or stable only at another pressure or temperature. The main method is r²SCAN. Every method takes the main one's 0 K lattice. The transport is semiclassical, and the scattering isn't calculated: all states are assumed to have equal paths. The mean is a third of the Hall tensor's trace, and is negative for electrons. Our Hall coefficients missed their lab check, which was fixed beforehand for equal paths. In 15 nonmagnetic compounds at room temperature, two of them silicides and none an aluminide, the main method's differed from the measured ones by a median 59%, with one sign wrong, and 5 of 14 elements' signs were wrong too. For equal times the compounds' differed by 57%, with no sign wrong. With the phonons' own scattering they differed by 39%, with no sign wrong, in the 14 that gave a value. Most of the measurements are of films or were read off figures, and three doubtful ones were left out. Other studies of three of our worst misses, which we looked for only afterwards, differ from those used by up to tenfold and lie nearer to ours, so these figures may overstate our errors up to twofold."], "members": [{"member": "Ni3Sn (P6_3/mmc)", "note": "In HSE06 the program warned of a possible lower state, with a gap or unpaired spins, though true metals can get that warning too. None was searched for. The mean Hall coefficient's sign depends on the scattering: r²SCAN's for equal paths is the opposite of that for the phonons' own scattering in r²SCAN, and so may be wrong. In r²SCAN its ρλ differs 2.6-fold between directions, so a polycrystal's Hall coefficient can lie far from this mean.", "r²SCAN": -1.58, "PBEsol": -1.63, "LAK": -1.54, "HSE06": -1.69, "r²SCAN with spin–orbit coupling": -1.65}, {"member": "Ni3Sn (Pm-3m)", "note": "In HSE06 the program warned of a possible lower state, with a gap or unpaired spins, though true metals can get that warning too. None was searched for. The mean Hall coefficient's sign depends on the scattering: r²SCAN's for equal paths is the opposite of that for equal times and the phonons' own scattering in r²SCAN, PBEsol and RPBE, and so may be wrong. In r²SCAN its bands' parts of the mean Hall coefficient for equal paths nearly cancel, so unequal scattering could change even its sign.", "r²SCAN": 3.21, "PBEsol": 5.74, "LAK": 1.18, "HSE06": 15.5, "r²SCAN with spin–orbit coupling": 5.28}, {"member": "Ni3Sn (Pmmn)", "note": "In HSE06 the program warned of a possible lower state, with a gap or unpaired spins, though true metals can get that warning too. None was searched for. The mean Hall coefficient's sign depends on the scattering: r²SCAN's for equal paths is the opposite of that for equal times and the phonons' own scattering in r²SCAN, and so may be wrong. In r²SCAN its bands' parts of the mean Hall coefficient for equal paths nearly cancel, so unequal scattering could change even its sign.", "r²SCAN": -0.465, "PBEsol": -0.469, "LAK": -0.473, "HSE06": -0.346, "r²SCAN with spin–orbit coupling": -0.438}, {"member": "Ni3Sn2 (Pnma)", "note": "In HSE06 the program warned of a possible lower state, with a gap or unpaired spins, though true metals can get that warning too. None was searched for. In r²SCAN its bands' parts of the mean Hall coefficient for equal paths nearly cancel, so unequal scattering could change even its sign.", "r²SCAN": 1.25, "PBEsol": 1.26, "LAK": 1.15, "HSE06": 1.71, "r²SCAN with spin–orbit coupling": 1.35}, {"member": "Ni3Sn4 (C2/m)", "note": "In HSE06 the program warned of a possible lower state, with a gap or unpaired spins, though true metals can get that warning too. None was searched for. In r²SCAN its ρλ differs 2.3-fold between directions, so a polycrystal's Hall coefficient can lie far from this mean.", "r²SCAN": 3.4, "PBEsol": 3.25, "LAK": 3.55, "HSE06": 3.29, "r²SCAN with spin–orbit coupling": 3.46}], "agreement": {"margin": 0.05, "all methods": {"on_each_member's_sign": {"agree": 5, "disagree": 0}, "on_each_pair's_order": {"agree": 8, "disagree": 1, "too_close_to_tell": 1}}, "PBEsol against r²SCAN": {"on_each_member's_sign": {"agree": 5, "disagree": 0}, "on_each_pair's_order": {"agree": 9, "disagree": 1}, "mean_difference": 0.467, "mean_absolute_difference_as_percent_of_the_mean_size": 27.7, "mean_absolute_difference_in_changes_between_members_as_percent_of_their_mean_size": 39.8}, "LAK against r²SCAN": {"on_each_member's_sign": {"agree": 5, "disagree": 0}, "on_each_pair's_order": {"agree": 9, "disagree": 0, "too_close_to_tell": 1}, "mean_difference": -0.39, "mean_absolute_difference_as_percent_of_the_mean_size": 23.5, "mean_absolute_difference_in_changes_between_members_as_percent_of_their_mean_size": 33.0}, "HSE06 against r²SCAN": {"on_each_member's_sign": {"agree": 5, "disagree": 0}, "on_each_pair's_order": {"agree": 9, "disagree": 1}, "mean_difference": 2.53, "mean_absolute_difference_as_percent_of_the_mean_size": 132.1, "mean_absolute_difference_in_changes_between_members_as_percent_of_their_mean_size": 186.1}, "r²SCAN with spin–orbit coupling against r²SCAN": {"on_each_member's_sign": {"agree": 5, "disagree": 0}, "on_each_pair's_order": {"agree": 9, "disagree": 1}, "mean_difference": 0.437, "mean_absolute_difference_as_percent_of_the_mean_size": 23.5, "mean_absolute_difference_in_changes_between_members_as_percent_of_their_mean_size": 31.9}}}, {"quantity": "the mean weak-field Hall coefficient at 295 K, for equal relaxation times, in 1e-10 m³/C", "methods_and_checks": ["Plane-wave PAW DFT, on perfect crystals at zero pressure, some of which may really be disordered, or stable only at another pressure or temperature. The main method is r²SCAN. Every method takes the main one's 0 K lattice. The transport is semiclassical, and the scattering isn't calculated: all states are assumed to have equal times. The mean is a third of the Hall tensor's trace, and is negative for electrons. Our Hall coefficients missed their lab check, which was fixed beforehand for equal paths. In 15 nonmagnetic compounds at room temperature, two of them silicides and none an aluminide, the main method's differed from the measured ones by a median 59%, with one sign wrong, and 5 of 14 elements' signs were wrong too. For equal times the compounds' differed by 57%, with no sign wrong. With the phonons' own scattering they differed by 39%, with no sign wrong, in the 14 that gave a value. Most of the measurements are of films or were read off figures, and three doubtful ones were left out. Other studies of three of our worst misses, which we looked for only afterwards, differ from those used by up to tenfold and lie nearer to ours, so these figures may overstate our errors up to twofold."], "members": [{"member": "Ni3Sn (P6_3/mmc)", "note": "In HSE06 the program warned of a possible lower state, with a gap or unpaired spins, though true metals can get that warning too. None was searched for. The mean Hall coefficient's sign depends on the scattering: r²SCAN's for equal paths is the opposite of that for the phonons' own scattering in r²SCAN, and so may be wrong. In r²SCAN its ρλ differs 2.6-fold between directions, so a polycrystal's Hall coefficient can lie far from this mean.", "r²SCAN": -0.435, "PBEsol": -0.547, "LAK": -0.306, "HSE06": -0.744, "r²SCAN with spin–orbit coupling": -0.485}, {"member": "Ni3Sn (Pm-3m)", "note": "In HSE06 the program warned of a possible lower state, with a gap or unpaired spins, though true metals can get that warning too. None was searched for. The mean Hall coefficient's sign depends on the scattering: r²SCAN's for equal paths is the opposite of that for equal times and the phonons' own scattering in r²SCAN, PBEsol and RPBE, and so may be wrong. In r²SCAN its bands' parts of the mean Hall coefficient for equal paths nearly cancel, so unequal scattering could change even its sign.", "r²SCAN": -10.4, "PBEsol": -7.57, "LAK": -10.8, "HSE06": 18.3, "r²SCAN with spin–orbit coupling": -7.41}, {"member": "Ni3Sn (Pmmn)", "note": "In HSE06 the program warned of a possible lower state, with a gap or unpaired spins, though true metals can get that warning too. None was searched for. The mean Hall coefficient's sign depends on the scattering: r²SCAN's for equal paths is the opposite of that for equal times and the phonons' own scattering in r²SCAN, and so may be wrong. In r²SCAN its bands' parts of the mean Hall coefficient for equal paths nearly cancel, so unequal scattering could change even its sign.", "r²SCAN": 0.141, "PBEsol": 0.114, "LAK": 0.181, "HSE06": 0.12, "r²SCAN with spin–orbit coupling": 0.224}, {"member": "Ni3Sn2 (Pnma)", "note": "In HSE06 the program warned of a possible lower state, with a gap or unpaired spins, though true metals can get that warning too. None was searched for. In r²SCAN its bands' parts of the mean Hall coefficient for equal paths nearly cancel, so unequal scattering could change even its sign.", "r²SCAN": 1.49, "PBEsol": 1.46, "LAK": 1.38, "HSE06": 0.683, "r²SCAN with spin–orbit coupling": 1.88}, {"member": "Ni3Sn4 (C2/m)", "note": "In HSE06 the program warned of a possible lower state, with a gap or unpaired spins, though true metals can get that warning too. None was searched for. In r²SCAN its ρλ differs 2.3-fold between directions, so a polycrystal's Hall coefficient can lie far from this mean.", "r²SCAN": 3.04, "PBEsol": 3.01, "LAK": 3.25, "HSE06": 2.7, "r²SCAN with spin–orbit coupling": 3.03}], "agreement": {"margin": 0.05, "all methods": {"on_each_member's_sign": {"agree": 4, "disagree": 1}, "on_each_pair's_order": {"agree": 6, "disagree": 4}}, "PBEsol against r²SCAN": {"on_each_member's_sign": {"agree": 5, "disagree": 0}, "on_each_pair's_order": {"agree": 10, "disagree": 0}, "mean_difference": 0.526, "mean_absolute_difference_as_percent_of_the_mean_size": 19.5, "mean_absolute_difference_in_changes_between_members_as_percent_of_their_mean_size": 20.4}, "LAK against r²SCAN": {"on_each_member's_sign": {"agree": 5, "disagree": 0}, "on_each_pair's_order": {"agree": 10, "disagree": 0}, "mean_difference": -0.0262, "mean_absolute_difference_as_percent_of_the_mean_size": 5.7, "mean_absolute_difference_in_changes_between_members_as_percent_of_their_mean_size": 5.1}, "HSE06 against r²SCAN": {"on_each_member's_sign": {"agree": 4, "disagree": 1}, "on_each_pair's_order": {"agree": 6, "disagree": 4}, "mean_difference": 5.44, "mean_absolute_difference_as_percent_of_the_mean_size": 194.6, "mean_absolute_difference_in_changes_between_members_as_percent_of_their_mean_size": 206.0}, "r²SCAN with spin–orbit coupling against r²SCAN": {"on_each_member's_sign": {"agree": 5, "disagree": 0}, "on_each_pair's_order": {"agree": 10, "disagree": 0}, "mean_difference": 0.681, "mean_absolute_difference_as_percent_of_the_mean_size": 22.7, "mean_absolute_difference_in_changes_between_members_as_percent_of_their_mean_size": 22.5}}}, {"quantity": "the mean weak-field Hall coefficient at 295 K, for the phonons' own scattering, in 1e-10 m³/C", "methods_and_checks": ["Plane-wave PAW DFT, on perfect crystals at zero pressure, some of which may really be disordered, or stable only at another pressure or temperature. The main method is r²SCAN. The linearised Boltzmann equation was solved at 295 K, at each functional's own 0 K lattice and without spin–orbit coupling, with harmonic phonons and their couplings from density-functional perturbation theory. It leaves out thermal expansion, anharmonicity, defects and all other scattering. The mean is a third of the Hall tensor's trace, and is negative for electrons. Our Hall coefficients missed their lab check, which was fixed beforehand for equal paths. In 15 nonmagnetic compounds at room temperature, two of them silicides and none an aluminide, the main method's differed from the measured ones by a median 59%, with one sign wrong, and 5 of 14 elements' signs were wrong too. For equal times the compounds' differed by 57%, with no sign wrong. With the phonons' own scattering they differed by 39%, with no sign wrong, in the 14 that gave a value. Most of the measurements are of films or were read off figures, and three doubtful ones were left out. Other studies of three of our worst misses, which we looked for only afterwards, differ from those used by up to tenfold and lie nearer to ours, so these figures may overstate our errors up to twofold."], "members": [{"member": "Ni3Sn (P6_3/mmc)", "note": "In HSE06 the program warned of a possible lower state, with a gap or unpaired spins, though true metals can get that warning too. None was searched for. In r²SCAN its ρλ differs 2.6-fold between directions, so a polycrystal's Hall coefficient can lie far from this mean.", "r²SCAN": 0.163}, {"member": "Ni3Sn (Pm-3m)", "note": "In HSE06 the program warned of a possible lower state, with a gap or unpaired spins, though true metals can get that warning too. None was searched for.", "r²SCAN": -20.5, "PBEsol": -22.6, "RPBE": -31.6}, {"member": "Ni3Sn (Pmmn)", "note": "In HSE06 the program warned of a possible lower state, with a gap or unpaired spins, though true metals can get that warning too. None was searched for.", "r²SCAN": 0.148}, {"member": "Ni3Sn4 (C2/m)", "note": "In HSE06 the program warned of a possible lower state, with a gap or unpaired spins, though true metals can get that warning too. None was searched for. In r²SCAN its ρλ differs 2.3-fold between directions, so a polycrystal's Hall coefficient can lie far from this mean.", "r²SCAN": 2.17}]}, {"quantity": "the transverse magnetoresistance at 295 K, in 10 T and for a path of 10 nm, in %", "methods_and_checks": ["Plane-wave PAW DFT, on perfect crystals at zero pressure, some of which may really be disordered, or stable only at another pressure or temperature. The main method is r²SCAN. Every method takes the main one's 0 K lattice. The transport is semiclassical, and the scattering isn't calculated: all states are assumed to have equal paths. It's a mean over three axes at right angles, and has no lab check."], "members": [{"member": "Ni3Sn (P6_3/mmc)", "note": "In HSE06 the program warned of a possible lower state, with a gap or unpaired spins, though true metals can get that warning too. None was searched for.", "r²SCAN": 1.2, "PBEsol": 1.2, "LAK": 1.2, "HSE06": 1.3, "r²SCAN with spin–orbit coupling": 1.3}, {"member": "Ni3Sn (Pm-3m)", "note": "In HSE06 the program warned of a possible lower state, with a gap or unpaired spins, though true metals can get that warning too. None was searched for.", "r²SCAN": 1.2, "PBEsol": 1.4, "LAK": 0.91, "HSE06": 1.9, "r²SCAN with spin–orbit coupling": 1.2}, {"member": "Ni3Sn (Pmmn)", "note": "In HSE06 the program warned of a possible lower state, with a gap or unpaired spins, though true metals can get that warning too. None was searched for.", "r²SCAN": 1.2, "PBEsol": 1.2, "LAK": 1.2, "HSE06": 1.3, "r²SCAN with spin–orbit coupling": 1.4}, {"member": "Ni3Sn2 (Pnma)", "note": "In HSE06 the program warned of a possible lower state, with a gap or unpaired spins, though true metals can get that warning too. None was searched for.", "r²SCAN": 4.6, "PBEsol": 4.6, "LAK": 4.5, "HSE06": 4.6, "r²SCAN with spin–orbit coupling": 5.8}, {"member": "Ni3Sn4 (C2/m)", "note": "In HSE06 the program warned of a possible lower state, with a gap or unpaired spins, though true metals can get that warning too. None was searched for.", "r²SCAN": 1.6, "PBEsol": 1.6, "LAK": 1.5, "HSE06": 1.6, "r²SCAN with spin–orbit coupling": 1.4}], "agreement": {"margin": 0.01, "all methods": {"on_each_member's_sign": {"agree": 5, "disagree": 0}, "on_each_pair's_order": {"agree": 5, "disagree": 3, "too_close_to_tell": 2}}, "PBEsol against r²SCAN": {"on_each_member's_sign": {"agree": 5, "disagree": 0}, "on_each_pair's_order": {"agree": 7, "disagree": 0, "too_close_to_tell": 3}, "mean_difference": 0.04, "mean_absolute_difference_as_percent_of_the_mean_size": 2.0, "mean_absolute_difference_in_changes_between_members_as_percent_of_their_mean_size": 5.6}, "LAK against r²SCAN": {"on_each_member's_sign": {"agree": 5, "disagree": 0}, "on_each_pair's_order": {"agree": 7, "disagree": 0, "too_close_to_tell": 3}, "mean_difference": -0.098, "mean_absolute_difference_as_percent_of_the_mean_size": 5.0, "mean_absolute_difference_in_changes_between_members_as_percent_of_their_mean_size": 9.4}, "HSE06 against r²SCAN": {"on_each_member's_sign": {"agree": 5, "disagree": 0}, "on_each_pair's_order": {"agree": 6, "disagree": 1, "too_close_to_tell": 3}, "mean_difference": 0.18, "mean_absolute_difference_as_percent_of_the_mean_size": 9.2, "mean_absolute_difference_in_changes_between_members_as_percent_of_their_mean_size": 20.8}, "r²SCAN with spin–orbit coupling against r²SCAN": {"on_each_member's_sign": {"agree": 5, "disagree": 0}, "on_each_pair's_order": {"agree": 6, "disagree": 0, "too_close_to_tell": 4}, "mean_difference": 0.26, "mean_absolute_difference_as_percent_of_the_mean_size": 17.3, "mean_absolute_difference_in_changes_between_members_as_percent_of_their_mean_size": 41.7}}}]}